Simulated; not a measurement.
{"formula": "Mo2Ni3Ge", "space_group": "P6_3/mmc", "property": "magnetic ground state among collinear orders", "method": {"name": "r²SCAN", "program": "dft", "known_error": "On metals of V to Ni other than oxides and halides in our tests, it told rightly whether a magnet has a net moment or is an antiferromagnet in 82 of 96, made strong magnets' net moments 14% too large on average, and gave moments to 13 of 22 that have no magnetic order. Its competing phases and elements may have used any of our builds. Put on one zero, their energies agreed within 0.13 meV per atom in nine of ten, but about one magnetic run in fifty ended in another state."}, "notes": ["The moments are spins alone, and a site's is that within a sphere whose radius is about 0.4 of its atom's shortest bond.", "Plain r²SCAN's moments in the antiferromagnetic metals that we tested were about right where the measured ones are large, but 1 to 2 μB too high where those are about 2 μB or less. Plain r²SCAN also gives moments, small or large, to many metals that have no magnetic order."], "caution": "Some of these results are doubtful; see the notes after them.", "structure": {"cell": {"a": 4.771, "c": 7.563}, "sites": [["Mo", "4f", "1/3", "2/3", 0.0678], ["Ni", "6h", 0.8284, 0.6568, 0.25], ["Ge", "2a", 0, 0, 0]], "relaxed_in": "r²SCAN", "starting_structure": "a calculated one, made by putting other elements into a structure from the Materials Project or the Crystallography Open Database and relaxing it with the learned potential PET-OMat"}, "values": {"magnetic_order": "antiferromagnetic", "kind_of_order_is_decided_in_this_method": false, "net_moment_μB_per_formula_unit": 0.0, "site_moments_μB": {"Mo": [0.24, -0.24, 0.18, -0.18], "Ni": [0.48, -0.48]}, "list_of_orders": [{"order": "the ground state's order (spins opposed in 1/6 of the Mo–Ni pairs at 2.75 Å, half of the Ni–Ni pairs at 4.04 Å and none at 4.13 Å)", "energy_meV_per_magnetic_atom": -2.5}, {"order": "parallel spins (0.1 μB on Mo)", "energy_meV_per_magnetic_atom": 0}, {"order": "spins opposed in 1/3 of the Mo–Ni pairs at 2.75 Å, all of the Ni–Ni pairs at 4.04 Å and none at 4.13 Å", "energy_meV_per_magnetic_atom": 3.4}]}, "ground_state": {"method": "r²SCAN", "program": "dft", "energy_above_hull_meV_per_atom": 0}, "notes_on_the_results": {"notes": ["By their coarse meshes of k-points, the list's energies can be several meV off.", "The magnetic order is undecided, since the lowest states are too close to rank with confidence. One of them has a net moment of 1.6 μB per formula unit, and the values are for another. Spins are parallel out to 2.46 Å, and opposed in half of the Ni–Ni pairs at 4.04 Å and in none at 4.13 Å. The spins form (001) layers 3.8 Å apart, two up and two down. DFT often gives a metal weak moments that the real one lacks, so this one's may not be real.", "This is the lowest state found from 15 collinear starts. The list's distances and energies, per Ni, are from rougher runs with fewer k-points, on the structure relaxed from parallel spins. With the two compared states relaxed and with the full k-points, this state lies 2.3 meV per Ni below parallel spins. The list leaves out further states, from +16.7 up."]}}